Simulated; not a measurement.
{"material": "amorphous Ge₄₇S₃₀Te₂₃", "nominal_atomic_percent": {"Ge": 47.0, "S": 30.0, "Te": 23.0}, "how_its_cells_were_made": "A learned potential (a NEP) cooled 6 melts of about 100 atoms (starting temperature 1200 K) at 0.7 K/ps, under 0.3 GPa, and another, PET-MAD, annealed them. VASP, in r²SCAN+rVV10 without spin, then relaxed each glass's atoms and volume at 0 K. The melts were cooled under a load, which was chosen to bring six trial glasses near their measured densities. So fast a quench leaves more disorder than a real glass has, and the composition may really crystallise or unmix.", "cell": "Number 4 of 6. One cell's values scatter about the glass's.", "atoms_in_the_cell": {"Ge": 47, "S": 30, "Te": 23}, "structure": {"method": "A learned potential's quench, last relaxed in r²SCAN+rVV10 by our DFT code.", "cubic_cell_side_angstrom": 14.029, "positions_angstrom": {"Ge": [[12.16, 6.96, 4.02], [12.8, 10.95, 2.06], [1.64, 8.62, 11.81], [6.88, 2.72, 12.59], [7.71, 6.31, 3.77], [1.61, 2.66, 4.54], [13.33, 2.39, 10.16], [1.67, 11.09, 4.27], [1.54, 11.22, 12.79], [8.96, 9.08, 1.12], [8.18, 10.45, 13.19], [1.89, 6.08, 2.05], [3.56, 1.46, 12.34], [8.85, 6.81, 9.33], [13.46, 7.67, 9.15], [0.23, 10.14, 8.3], [3.22, 8.12, 5.81], [5.01, 7.92, 0.32], [9.18, 10.46, 9.38], [12.88, 8.51, 2.18], [4.34, 5.33, 4.4], [4.47, 4.94, 10.8], [2.73, 7.56, 8.26], [9.8, 12.55, 5.25], [11.09, 11.96, 8.67], [6.35, 12.87, 11.92], [11.97, 1.77, 14.02], [6.97, 0.12, 5.43], [11.77, 9.81, 12.04], [8.03, 1.37, 1.55], [10.38, 3.47, 4.14], [7.82, 5.5, 7.2], [0.14, 0.59, 7.41], [1.26, 1.98, 13.09], [3.21, 12.81, 5.52], [12.62, 3.8, 1.41], [2.7, 6.2, 12.04], [5.11, 2.93, 4.22], [10.65, 7.68, 6.27], [6.97, 8.65, 11.7], [8.67, 2.0, 5.33], [6.8, 10.83, 5.34], [11.38, 12.87, 13.71], [2.51, 9.94, 2.17], [11.7, 0.24, 8.05], [13.64, 3.77, 3.7], [0.96, 4.4, 12.55]], "S": [[0.66, 0.74, 5.22], [1.03, 8.28, 1.31], [7.24, 2.92, 3.37], [0.38, 2.66, 8.23], [2.88, 11.43, 0.57], [0.1, 5.34, 0.47], [6.92, 12.17, 13.96], [13.98, 12.27, 3.34], [11.24, 1.73, 9.68], [2.25, 9.42, 9.65], [4.82, 9.21, 12.58], [4.47, 8.77, 2.35], [13.5, 7.81, 11.49], [0.15, 1.22, 0.85], [13.34, 11.32, 13.91], [8.5, 3.12, 0.02], [9.36, 5.71, 5.45], [3.73, 6.04, 0.07], [10.68, 0.57, 6.05], [7.85, 12.59, 6.85], [1.17, 6.1, 8.97], [5.11, 2.12, 13.81], [0.21, 5.94, 3.97], [10.13, 8.84, 10.57], [6.58, 4.72, 11.59], [6.14, 6.3, 5.65], [13.13, 4.33, 11.23], [9.94, 11.67, 12.29], [0.27, 0.83, 11.42], [12.22, 3.58, 5.41]], "Te": [[2.75, 4.23, 6.3], [6.32, 12.73, 3.4], [8.69, 8.93, 3.74], [7.4, 6.94, 0.31], [3.2, 1.98, 2.62], [6.64, 11.0, 10.06], [3.78, 13.04, 11.51], [3.55, 2.67, 10.03], [10.74, 1.29, 2.44], [7.54, 0.87, 10.87], [4.35, 10.53, 6.69], [8.23, 8.83, 7.53], [1.87, 12.73, 7.92], [0.67, 8.97, 5.47], [8.19, 2.99, 7.69], [5.1, 6.59, 8.94], [10.61, 5.43, 2.25], [11.17, 7.89, 0.15], [4.96, 1.41, 6.44], [10.37, 11.73, 1.96], [13.02, 11.72, 10.34], [11.41, 6.01, 8.4], [11.71, 10.91, 6.4]]}}, "density": {"method": "The volume that VASP's r²SCAN+rVV10 gave after the learned potential's quench.", "known_error": "It was about 4% under the measured density in 32 chalcogenide glasses and films.", "g_per_cm3": 4.4}, "thermal_conductivity": {"method": "Calculated by the harmonic theory of Allen and Feldman, in r²SCAN+rVV10 without spin, by our plane-wave PAW DFT code. That relaxed the cell's atoms again at its volume, to 0.003 eV/Å, and found its force constants by perturbation theory, at 300 eV and Γ. They were interpolated to 4×4×4 wavevectors, with the long-ranged forces of the Born charges. A mode's diffusivity sums its couplings to the others by the heat flux, and we gave that sum's delta function a Gaussian's standard deviation of 0.45 meV, which is four spacings of the lower half of the modes. The modes have Bose–Einstein statistics, and the structure is frozen at every temperature. Anharmonicity, the long free paths of sound waves, any electrons' heat and a film's interfaces are left out.", "known_error": "It usually reads low, and it failed its check on changes. For about 35 chalcogenide glasses and films at room temperature, it gave a median of about 0.75 of the measured value, and 0.6 to 1.15 for eight in ten. Most bulk selenides read about 0.7, as did Ge₂Sb₂Te₅, the best-measured film, while one laboratory's films and two Te-rich glasses mostly read high. It followed the changes among bulk Ge–Ga–Se glasses, but among like tellurides it did worse than assuming none. Other temperatures are unchecked, and many such glasses soften or crystallise below 600 K.", "at_300_k_w_per_m_k": 0.185, "along_x_y_and_z_at_300_k_w_per_m_k": [0.206, 0.181, 0.169], "by_temperature_w_per_m_k": {"100 K": 0.161, "150 K": 0.174, "200 K": 0.18, "250 K": 0.183, "300 K": 0.185, "400 K": 0.187, "500 K": 0.188, "600 K": 0.188}}, "dielectric_response": {"method": "Perturbation theory in r²SCAN+rVV10 by our DFT code, on one shifted k-point, with the ions' part from the harmonic modes at Γ. One soft mode can dominate that part in a cell.", "known_error": "These weren't checked against measurements, and defect levels in a quenched cell's gap can inflate them. In 99 chalcogenide cells the electronic constant was a median 6% above that of a method in VASP, and the static one 9%. In this cell, the program warned that the k-points may be too few for this response.", "electronic_dielectric_constant": 12.2, "static_dielectric_constant": 23.7, "mean_born_charges_e": {"Ge": 2.23, "S": -2.23, "Te": -1.66}}, "run_times": ["r²SCAN+rVV10 relaxation, perturbation theory with a field and Allen–Feldman sums in our DFT code (100 atoms): 804 s on 16 vCPUs (AMD EPYC)."]}